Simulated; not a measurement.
{"formula": "CaRh3B2", "space_group": "P6/mmm", "property": "lattice thermal conductivity", "of": {"temperature_K": 300}, "method": {"name": "the phonons' Boltzmann equation with three-phonon, four-phonon and isotope scattering but none by electrons, and wave-like tunnelling between branches, on forces from r²SCAN", "program": "The DFT code, phono3py 4.13 and FourPhonon 1.3, with our own scripts for the force constants", "known_error": "In our test on six metals, against the lattice's part in published calculations that have the electrons' scattering, three came within 15% and three were about 2 to 4 times too high, and four carbides and nitrides that we checked for their high values were 4 to 9 times too high."}, "notes": ["The crystal is taken as perfectly ordered, and any mixing of its elements on one kind of site, as in a solid solution, would usually lower the conductivity, and greatly if their masses differ widely.", "The conductivity is a mean over directions, for the perfect lattice as it is at 0 K, whether or not that survives to this temperature.", "The force constants were fitted to the forces in 92 randomly displaced supercells, without the long-range forces of Born charges, which need a gap.", "In r²SCAN the crystal has no gap, or one of under 0.1 eV. Heat that electrons carry, which is most of a good metal's, is left out, and so is their scattering of phonons. In our test, InAs, InSb and black phosphorus, whose calculated gaps are under 0.1 eV, came within 13% of their measured conductivities. Cu, TiC and θ-TaN came within 15% of the lattice's part in published calculations that have that scattering, but W was 4 times as high. Al was about 2 to 3.5 times as high as published even without it.", "The strongest bonds set the cubic forces' share, which says little of a loosely held atom.", "The carriers' medians are weighted by the heat that each mode carries, and that of the free path needn't be the product of the other two. These medians follow whichever modes still carry the heat, so more scattering can raise them.", "The carriers' speed along a direction is only its part that way, and the figures that name no direction are of the mean.", "Branches are counted from the lowest at each wavevector.", "The phonons' mesh has 2,299 wavevectors, and a listed mode's share of the heat is that of all its equivalent wavevectors together. The modes nearest Γ also stand for the longer waves that the mesh misses, so their shares, and those of the lowest frequencies, depend on the mesh.", "Tunnelling between branches is in the conductivity, and is left out of the shares of the heat and of the medians. Tunnelling isn't calculated again for any figure in grains, with one isotope or without four-phonon scattering.", "The grains' walls are taken to scatter every phonon.", "The heat capacity and the diffusivity too are the vibrations' alone.", "The supercells' electrons are smeared by 0.2 eV, which weakens any anomaly that comes from the Fermi surface.", "Wavevectors q are in the reciprocal axes of the conventional cell."], "values": {"conductivity_W_per_m_K": 17, "conductivity_by_axis_W_per_m_K": {"a": 11, "b": 11, "c": 30}, "isotopically_pure_conductivity_W_per_m_K": 18, "conductivity_in_100_nm_grains_W_per_m_K": 12, "lattice_thermal_diffusivity_mm2_per_s": 6.4, "isochoric_heat_capacity_MJ_per_m3_K": 2.69, "heat_carriers": {"median_free_path_nm": 31, "median_speed_km_per_s": 3.1, "median_lifetime_ps": 11, "percent_of_heat_capacity_that_carries_half_the_heat": 4.2}, "heat_carriers_along_the_best_direction": {"median_speed_km_per_s": 2.9, "median_lifetime_ps": 11, "percent_of_heat_capacity_that_carries_half_the_heat": 2.9}, "heat_carriers_along_the_worst_direction": {"median_speed_km_per_s": 2.0, "median_lifetime_ps": 11, "percent_of_heat_capacity_that_carries_half_the_heat": 1.5}, "frequency_below_which_heat_is_carried_cm-1": {"50%": 126, "90%": 204}, "percent_of_heat_by_frequency_cm-1": {"0 to 25": 4, "25 to 50": 9, "50 to 75": 10, "75 to 100": 14, "100 to 125": 12, "125 to 150": 12, "150 to 175": 15, "175 to 200": 13, "200 to 225": 5, "225 to 250": 1, "over 250": 5}, "percent_of_heat_by_branch": {"1": 16, "2": 16, "3": 17, "4": 7, "5": 3, "6": 8, "7 to 18": 33}, "modes_that_carry_the_most_heat": [{"branch": 3, "at": "q = (1/11, 0, 1/19)", "equivalent_wavevectors": 12, "frequency_cm-1": 55, "speed_km_per_s": 5.9, "lifetime_ps": 29, "percent_of_heat": 2.5}, {"branch": 3, "at": "q = (1/11, 0, 0)", "equivalent_wavevectors": 6, "frequency_cm-1": 41, "speed_km_per_s": 6.3, "lifetime_ps": 42, "percent_of_heat": 2.4}, {"branch": 1, "at": "q = (1/11, 0, 0)", "equivalent_wavevectors": 6, "frequency_cm-1": 22, "speed_km_per_s": 3.4, "lifetime_ps": 99, "percent_of_heat": 1.7}, {"branch": 2, "at": "q = (1/11, 0, 1/19)", "equivalent_wavevectors": 12, "frequency_cm-1": 35, "speed_km_per_s": 3.9, "lifetime_ps": 33, "percent_of_heat": 1.3}, {"branch": 2, "at": "q = (1/11, 0, 0)", "equivalent_wavevectors": 6, "frequency_cm-1": 22, "speed_km_per_s": 3.4, "lifetime_ps": 75, "percent_of_heat": 1.3}, {"branch": 1, "at": "q = (1/11, 0, 1/19)", "equivalent_wavevectors": 12, "frequency_cm-1": 30, "speed_km_per_s": 3.3, "lifetime_ps": 44, "percent_of_heat": 1.2}, {"branch": 3, "at": "q = (1/11, 0, 2/19)", "equivalent_wavevectors": 12, "frequency_cm-1": 88, "speed_km_per_s": 5.9, "lifetime_ps": 17, "percent_of_heat": 1.2}, {"branch": 3, "at": "q = (0, 0, 1/19)", "equivalent_wavevectors": 2, "frequency_cm-1": 43, "speed_km_per_s": 7.0, "lifetime_ps": 46, "percent_of_heat": 1.1}], "heat_capacity_weighted_anharmonic_linewidth_percent_of_frequency": 1.5, "cubic_forces_at_classical_thermal_displacements_percent_of_harmonic": 15, "four_phonon_percent_of_heat_carrying_phonons_scattering": 12, "tunnelling_percent_of_conductivity": 1}, "structure": {"cell": {"a": 5.56, "c": 2.914}, "sites": [["Ca", "1a", 0, 0, 0], ["Rh", "3g", 0.5, 0, 0.5], ["B", "2c", "1/3", "2/3", 0]], "relaxed_in": "r²SCAN", "starting_structure": "a measured one from the Crystallography Open Database"}, "ground_state": {"method": "r²SCAN", "program": "dft", "energy_above_hull_meV_per_atom": 0, "magnetic_order": "none"}, "notes_on_the_results": {"notes": ["The conductivity would be 17% higher without four-phonon scattering, and 2% lower in the relaxation-time approximation.", "Our own correction for the longest sound waves, which phono3py's mesh samples poorly, gives 5% of the conductivity.", "A separate calculation of its harmonic spectrum, by frozen waves, found no imaginary mode at its own wavevectors."]}, "run_times": {"this_property": ["Drawing of randomly displaced supercells: 1 s on 4 vCPUs (AMD EPYC).", "r²SCAN single point, 84 runs: from 8 s (18 atoms, 90 k-points) to 89 s (30 atoms, 45 k-points) on 16 vCPUs, summing to 30 min.", "r²SCAN single point, 12 runs (18 atoms): from 26 s (60 k-points) to 40 s (4×4×4 k-mesh) on 4 vCPUs (Intel Xeon), summing to 6.8 min.", "phono3py and FourPhonon, phonon Boltzmann transport with three-phonon scattering and randomly sampled four-phonon processes, after a fit of force constants to given forces (6 atoms, 2,299 three-phonon q-points): 5.4 min on 16 vCPUs (AMD EPYC).", "Together these used 9.9 vCPU-hours."]}}